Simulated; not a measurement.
{"formula": "HoErAc2O6", "space_group": "P2_1/c", "property": "relaxed structure and formation energy", "method": {"name": "r²SCAN", "program": "Our DFT code, and our DFT code for spin–orbit coupling", "known_error": "On compounds of trivalent lanthanides with 4f in the core in our tests, it missed measured volumes by 1.5% and five formation enthalpies by 0.1 eV per atom on average."}, "notes": ["A learned potential took the relaxation's first steps, and DFT finished it. No distortion of lower symmetry was looked for, except any that an order of spins or orbitals brings, so the crystal may be unstable against one.", "The values with spin–orbit coupling rest on a further run, with no atom moved. All the others leave it out.", "The hull is built from a list of measured and predicted phases of these elements, in the same method. Most of those were relaxed by a learned potential and then loosely by DFT, which in a few left the potential's cell as it was.", "A label such as O1 counts that element's sites, in the structure's order.", "Our list of phases has no other structure of this formula, so none was compared.", "Ho and Er are calculated as trivalent, with their 4f electrons held in the core, so those moments and levels are left out. Their PAW files are pslibrary's, regenerated with an added f projector that was set by agreement with VASP.", "Actinium has no stable isotope, so this crystal is radioactive.", "The gap in r²SCAN is usually too narrow, but the 4f levels that are left out, above all Pr's and Tb's, can really lie inside a wide gap, and make the real one narrower still."], "structure": {"cell": {"a": 5.984, "b": 6.135, "c": 10.437, "beta": 124.96}, "sites": [["Ho", "2a", 0, 0, 0], ["Er", "2d", 0.5, 0, 0.5], ["Ac", "4e", 0.2628, 0.0461, 0.75], ["O", "4e", 0.1416, 0.0434, 0.2507], ["O", "4e", 0.2595, 0.7004, 0.0585], ["O", "4e", 0.3593, 0.2017, 0.0588]], "relaxed_in": "r²SCAN", "before_relaxation": {"source": "a calculated one from the Alexandria database", "space_group": "P2_1/c", "cell": {"a": 6.013, "b": 6.175, "c": 10.511, "beta": 124.87}, "sites": [["Ho", "2a", 0, 0, 0], ["Er", "2d", 0.5, 0, 0.5], ["Ac", "4e", 0.2638, 0.0466, 0.75], ["O", "4e", 0.1375, 0.0473, 0.2507], ["O", "4e", 0.2613, 0.7, 0.0609], ["O", "4e", 0.3622, 0.2011, 0.0612]]}}, "values": {"formation_energy_eV_per_atom": -3.797, "energy_above_hull_meV_per_atom": 0, "band_gap_eV": 5.04, "gap_is_direct": false, "least_direct_gap_eV": 5.11, "density_g_per_cm3": 9.33, "volume_Å3_per_atom": 15.7, "magnetic_order_without_4f_moments": "none", "formation_energy_with_spin_orbit_eV_per_atom": -3.796, "band_gap_with_spin_orbit_eV": 5.01, "least_direct_gap_with_spin_orbit_eV": 5.04, "dimensions_of_bonding": 3, "is_polar": false, "nearest_neighbours_Å": {"Er–O": 2.23, "Ho–O": 2.24, "Ac–O": 2.48}, "neighbours": {"Ho": "6 O (2 at 2.24, 2 at 2.25 and 2 at 2.26 Å) [HoO₆ octahedron]", "Er": "6 O (2 at 2.23, 2 at 2.24 and 2 at 2.25 Å) [ErO₆ octahedron]", "Ac": "8 O at 2.48 to 3.08 Å [2 more O at 3.61 to 3.69 Å]", "O1": "1 Er at 2.25 Å, 1 Ho at 2.26 Å and 2 Ac at 2.48 and 2.62 Å", "O2": "1 Er at 2.23 Å, 1 Ho at 2.25 Å and 3 Ac (1 at 2.50, 1 at 2.84 and 1 at 3.08 Å)", "O3": "1 Ho at 2.24 Å, 1 Er at 2.24 Å and 3 Ac (1 at 2.50, 1 at 2.83 and 1 at 3.08 Å)"}, "shortest_distances_of_other_pairs_Å": {"Ho–Ac": 3.51, "Er–Ac": 3.51}, "lowest_mixture_of_other_formulas": [{"formula": "ErAcO3", "space_group": "Pnma", "share_of_atoms": 0.5, "formation_energy_eV_per_atom": -3.808, "structure_is_from": "our own calculations"}, {"formula": "Ac2O3", "space_group": "P-3m1", "share_of_atoms": 0.25, "formation_energy_eV_per_atom": -3.6, "structure_is_from": "the Materials Project"}, {"formula": "Ho2O3", "space_group": "Ia-3", "share_of_atoms": 0.25, "formation_energy_eV_per_atom": -3.938, "structure_is_from": "the Materials Project"}], "energy_above_that_mixture_meV_per_atom": -9}, "notes_on_the_results": {"notes": ["The earlier builds can't add it with PAW files that hold 4f electrons in the core. The two runs' gaps are 4.99 eV with the coupling and 5.02 eV without it, and the gap that is given adds that change to the ground state's own.", "Through its 6 O, Ho shares faces with 2 Ac, edges with 4 Ac, and corners with 6 Er and 2 Ac. Through its 6 O, Er shares faces with 2 Ac, edges with 4 Ac, and corners with 6 Ho and 2 Ac. Through its 8 O, Ac shares faces with 1 Ho and 1 Er, edges with 2 Ho, 2 Er and 4 Ac, and corners with 1 Ho, 1 Er and 6 Ac.", "The formation energy is relative to hcp Ho (with weak ferromagnetic 5d moments in r²SCAN; another order or stacking of that metal may lie slightly lower), hcp Er (with weak ferromagnetic 5d moments in r²SCAN; another order or stacking of that metal may lie slightly lower), fcc Ac and O₂ molecules.", "Formation energies here have false steps from one lanthanide to the next. In our tests against measurement, and relative to La₂O₃, the sesquioxides in plain r²SCAN are bound too weakly by 0.4 eV for each Pr, 0.25 for Nd and 0.1 for Sm, and too strongly for Tb to Tm. The steps are smaller in alloys. The energy above the hull mostly cancels these steps. These calculations overstate the lanthanides' contraction. In our r²SCAN tests against measured cells, insulators' volumes were typically 2% too large with Pr or Nd and 1 to 2% too small with Dy to Tm, against 0.5% too large with Y, La or Lu.", "No moments survive from a start with parallel spins.", "The band gap is indirect, from a point near k = (0.32, 0.11, −0.36) to Γ. The least direct gap lies at Γ. Here k is in the reciprocal axes of the conventional cell."]}, "run_times": {"relaxation_and_ground_state": ["The learned potential PET-OMat, first guess at the structure, which DFT may not use (20 atoms): 6 s on 4 vCPUs (AMD EPYC).", "Our DFT code, r²SCAN single point (20 atoms, 36 k-points, spin-polarised): 76 s on 4 vCPUs (Intel Xeon).", "Our DFT code, r²SCAN single point (20 atoms, 120 k-points): 21 s on 16 vCPUs (Intel Xeon).", "Our DFT code, r²SCAN relaxation (20 atoms, 36 k-points, 7 steps): 43 s on 16 vCPUs (Intel Xeon).", "Our DFT code, r²SCAN single point with band energies (20 atoms, 36 k-points, bands at 97 k-points): 23 s on 16 vCPUs (Intel Xeon).", "Our DFT code, r²SCAN single point with band energies, 2 runs (20 atoms, 36 k-points): 56 s (bands at 15 k-points) and 58 s (bands at 20 k-points) on 4 vCPUs (Intel Xeon).", "Our DFT code, r²SCAN single point with band energies (20 atoms, 24 k-points, bands at 15 k-points): 60 s on 4 vCPUs (Intel Xeon).", "Our DFT code, r²SCAN+SOC single point with band energies (20 atoms, 24 k-points, bands at 15 k-points, with a search for the band edges over many further k-points): 3.7 min on 4 vCPUs (Intel Xeon).", "Together these used 55 vCPU-minutes."]}}